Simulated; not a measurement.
{"material": "amorphous SiO₂/largely crystalline HfO₂ with an oxide layer of 50% Ce and 50% Dy", "family": "dipole layers between amorphous silica and largely crystalline hafnia", "design": {"dopant": "Ce", "codopant": "Dy", "share": 50}, "added_cations_1e14_per_cm2": {"Ce": 3.63, "Dy": 3.63}, "method": "Learned potentials made this structure. NEP89 quenched the two films, and PET-MAD relaxed them, and then, with every mass set to 25 u, melted the middle of the stack at 5000 K, held it at 3200 K for 4.5 ps, cooled it to 1400 K in 9 ps and then to 100 K, and relaxed it. r²SCAN in our DFT code at 500 eV (PAW, Γ point, dipole correction) then relaxed it for up to 12 steps, towards 0.12 eV/Å. Atoms tagged 0 stayed where the potentials put them, and those tagged 2 moved as one body. The undoped stacks' and crystalline oxides' values were calculated beforehand in our DFT code, with the same PAW files. A threshold shift is the vacuum step of a blank, which is the same stack with a layer of HfO₂, less this stack's. The learned potential is poor for open 4f shells, so it melted Y in place of Dy, and only the DFT relaxation tells the two apart. There Dy is trivalent, with its 4f electrons held in the core, so their levels are left out of the gap.", "check_against_measurements": "This method missed its check: for six elements, differences between mean shifts were 0.32 V off, where 0.25 was allowed and predicting no change gives 0.44. That supports a large change's direction, and not its size. The other quantities are unchecked. No measured shift was compared for Ce. Measured with Dy alone, in other stacks: about −0.25 V from a 1 nm cap, of which an unknown share reached the interface (Van Elshocht et al., Journal of Vacuum Science and Technology B 27, 209, 2009).", "limits": "There is no silicon channel, gate metal or fixed charge, and the layer was put at the interface by hand. The potentials have no explicit long-range electrostatics. PET-MAD's energies favour large dipoles more than r²SCAN's do, so it probably exaggerates differences between layers. The slab's free faces can set its gap. The melt's height is fixed by an assumed volume for each oxide, which the added thickness mostly repeats.", "note": "This is one small glass. Its step scatters from glass to glass by 0.6 to 1.2 V, depending on the layer, so only the mean of many is a prediction. A state's shares are as our DFT code divides it among the atoms, and another division would give other shares.", "caution": "Some of these results are doubtful; see the notes after them.", "zero_of_the_shifts": "The blank only adds HfO₂ to HfO₂, which should shift nothing, yet its vacuum step lies 0.26 ± 0.05 V from that of the stack with no layer, for an unknown cause. So the zero of these shifts is unsure by about that much, and those from the blank were mostly more negative than the measured ones.", "threshold_shift_of_all_cells_V": {"mean": -0.493, "standard_error": 0.064, "cells": 121, "mean_from_the_stack_with_no_layer": -0.224}, "left_out_of_the_mean_because": "the gap was under 0.2 eV", "r2SCAN": {"vacuum_step_hafnia_less_silica_eV": -0.505, "slab_gap_eV": 0.136, "highest_filled_state_shares": {"O": 0.93, "Si": 0.0, "Hf": 0.07, "Dy": 0.0, "Ce": 0.0}, "lowest_empty_state_shares": {"O": 0.04, "Si": 0.0, "Hf": 0.0, "Dy": 0.0, "Ce": 0.96}, "threshold_shift_V": -1.066, "largest_force_left_eV_per_angstrom": 0.076, "dopants": {"Ce": {"effective_coordination_number": 4.75, "oxygen_bond_angstrom": 2.24, "share_of_its_oxygens_on_Si": 0.53, "share_of_its_oxygens_on_Hf": 0.53}, "Dy": {"effective_coordination_number": 5.27, "oxygen_bond_angstrom": 2.275, "share_of_its_oxygens_on_Si": 0.52, "share_of_its_oxygens_on_Hf": 0.57}}, "Si_O_Si_bridges": 41, "oxygens_on_one_Si": 16, "O_O_bonds": 0}, "structure_from_the_learned_potentials": {"cell_angstrom": [10.5, 10.5, 29.0], "elements": "O Si Si O O Si Si O O Si O O O O O O Si Si O O O O O Si O O O O O Si O O Si Si Si O O O O O Si O Si O O Si O Si O O O O O O Si Si Si O Si O Si O O O O O Si Si Si O O O O O O O Hf O O Hf Hf O Hf O Hf O O Hf O O O Hf O O Hf O Hf O O Hf O O O O Hf O O O Hf Hf O O O Hf O Hf O Hf O O O Hf O Hf O Hf O O O Hf O O Hf O O Hf O Hf O O O Hf O O Dy O O O O Dy O O Dy O Ce O O Ce Dy Ce O O O Ce O O", "tags": "0111011010010010000011001111000001011000110100110100011000110100110110001221211212112121121222211112112222122112222121112112211212111221221121221111111111111111111111", "positions_angstrom": [[3.617, 1.126, 7.197], [9.836, 1.917, 11.711], [7.44, 9.268, 10.466], [7.461, 0.198, 9.632], [2.63, 7.328, 5.37], [6.635, 0.692, 16.723], [3.567, 0.376, 10.551], [6.095, 4.151, 5.607], [1.813, 4.722, 13.6], [1.507, 3.139, 5.993], [9.418, 0.23, 5.824], [1.8, 8.233, 9.768], [2.141, 4.634, 5.754], [0.182, 6.115, 5.816], [5.973, 3.134, 10.111], [10.441, 2.784, 5.661], [6.279, 2.517, 5.798], [1.749, 6.162, 6.146], [7.219, 9.412, 6.676], [8.988, 1.961, 7.747], [4.294, 9.687, 9.734], [10.162, 3.483, 11.554], [2.459, 2.173, 5.096], [8.832, 9.543, 6.777], [6.179, 1.071, 18.318], [3.822, 7.666, 11.227], [6.683, 7.873, 18.068], [2.54, 10.08, 11.524], [9.32, 8.074, 6.38], [2.61, 7.685, 8.466], [4.846, 8.746, 6.137], [6.202, 2.205, 7.396], [6.778, 5.261, 6.598], [0.723, 0.778, 14.242], [9.443, 6.507, 6.752], [9.768, 1.285, 10.205], [6.2, 8.247, 10.942], [1.699, 2.822, 7.588], [9.465, 6.393, 8.384], [7.808, 2.2, 5.346], [0.639, 8.398, 13.764], [3.433, 3.782, 11.157], [3.26, 8.761, 5.914], [8.036, 5.855, 10.727], [5.09, 1.649, 5.081], [9.194, 1.832, 6.122], [2.798, 1.445, 9.586], [2.402, 8.468, 11.267], [9.324, 9.931, 8.275], [8.71, 8.226, 10.265], [3.969, 6.852, 8.78], [2.619, 8.9, 7.391], [6.53, 4.688, 8.098], [8.346, 1.934, 12.419], [4.754, 2.944, 11.378], [3.077, 2.262, 8.224], [6.088, 8.315, 7.043], [6.265, 6.781, 6.553], [9.27, 6.663, 9.977], [0.257, 1.013, 12.679], [3.602, 1.123, 5.566], [4.576, 1.314, 11.42], [8.343, 5.433, 6.253], [1.749, 6.509, 7.754], [9.822, 0.626, 15.105], [7.695, 9.773, 12.018], [5.746, 3.326, 8.474], [8.867, 0.809, 8.962], [4.838, 8.079, 9.894], [5.972, 8.356, 8.676], [3.092, 10.142, 5.063], [4.138, 3.494, 8.324], [0.766, 7.311, 14.91], [0.369, 7.866, 21.913], [0.418, 9.617, 23.868], [5.855, 6.053, 16.002], [1.784, 9.615, 22.393], [1.682, 1.93, 14.753], [4.462, 2.706, 20.181], [7.032, 2.608, 22.412], [0.607, 7.696, 19.825], [5.621, 0.863, 21.923], [1.911, 3.867, 15.299], [2.212, 5.559, 16.641], [9.624, 4.359, 23.504], [8.988, 7.356, 16.784], [8.476, 9.613, 23.933], [8.148, 6.338, 18.41], [1.445, 3.076, 17.412], [8.144, 4.358, 22.125], [1.359, 9.776, 14.325], [7.032, 6.109, 22.411], [3.219, 9.613, 23.928], [8.478, 6.113, 23.933], [1.783, 2.614, 22.39], [0.982, 0.241, 17.724], [2.929, 2.972, 18.786], [3.421, 1.111, 18.456], [7.56, 9.849, 16.114], [7.036, 9.61, 22.407], [1.581, 9.535, 20.256], [10.428, 4.444, 15.722], [5.662, 2.609, 23.884], [5.617, 4.358, 21.925], [1.782, 6.115, 22.393], [2.898, 7.866, 22.109], [4.292, 6.689, 18.93], [8.147, 7.86, 22.12], [9.622, 7.861, 23.503], [5.947, 4.153, 19.683], [7.4, 4.389, 18.222], [5.618, 7.854, 21.924], [8.477, 2.608, 23.937], [9.624, 0.862, 23.502], [5.663, 6.107, 23.884], [0.317, 6.385, 16.581], [0.367, 4.364, 21.912], [4.957, 0.751, 19.889], [6.72, 9.862, 20.259], [9.208, 7.224, 19.725], [0.42, 2.614, 23.869], [8.027, 0.932, 19.44], [7.017, 2.522, 20.318], [4.366, 4.362, 23.505], [5.662, 9.611, 23.874], [0.67, 0.746, 19.648], [4.053, 7.928, 16.485], [2.901, 0.863, 22.107], [5.235, 10.197, 16.493], [4.366, 7.862, 23.505], [7.45, 5.268, 13.457], [1.001, 8.003, 17.779], [4.093, 5.948, 17.086], [2.897, 4.367, 22.109], [0.418, 6.113, 23.87], [5.552, 7.907, 19.768], [0.372, 0.868, 21.911], [4.367, 0.861, 23.504], [0.08, 6.25, 10.772], [1.672, 6.214, 20.301], [8.149, 0.861, 22.117], [6.025, 8.302, 16.145], [3.22, 2.614, 23.92], [3.22, 6.116, 23.925], [7.688, 3.965, 11.692], [9.657, 2.178, 19.412], [5.682, 3.403, 12.64], [1.705, 2.443, 20.244], [1.466, 7.9, 12.45], [1.496, 4.797, 11.574], [9.478, 10.028, 19.334], [4.037, 4.066, 15.474], [2.968, 9.603, 17.581], [4.226, 9.401, 19.44], [7.985, 0.14, 13.894], [8.324, 1.178, 17.433], [6.652, 8.336, 14.19], [9.723, 3.255, 17.476], [9.677, 9.628, 17.09], [5.985, 4.054, 14.901], [9.95, 5.264, 18.139], [4.501, 4.213, 18.197], [6.644, 1.818, 15.499], [7.747, 7.317, 12.76], [9.536, 8.624, 13.514], [6.698, 6.079, 20.179]]}, "structure_after_r2SCAN": {"cell_angstrom": [10.5, 10.5, 29.0], "elements": "O Si Si O O Si Si O O Si O O O O O O Si Si O O O O O Si O O O O O Si O O Si Si Si O O O O O Si O Si O O Si O Si O O O O O O Si Si Si O Si O Si O O O O O Si Si Si O O O O O O O Hf O O Hf Hf O Hf O Hf O O Hf O O O Hf O O Hf O Hf O O Hf O O O O Hf O O O Hf Hf O O O Hf O Hf O Hf O O O Hf O Hf O Hf O O O Hf O O Hf O O Hf O Hf O O O Hf O O Dy O O O O Dy O O Dy O Ce O O Ce Dy Ce O O O Ce O O", "tags": "0111011010010010000011001111000001011000110100110100011000110100110110001221211212112121121222211112112222122112222121112112211212111221221121221111111111111111111111", "positions_angstrom": [[3.617, 1.126, 7.197], [9.895, 1.932, 11.674], [7.422, 9.288, 10.434], [7.426, 0.206, 9.586], [2.63, 7.328, 5.37], [6.805, 0.66, 16.649], [3.573, 0.391, 10.549], [6.095, 4.151, 5.607], [1.808, 4.693, 13.522], [1.507, 3.139, 5.993], [9.418, 0.23, 5.824], [1.793, 8.233, 9.756], [2.141, 4.634, 5.754], [0.182, 6.115, 5.816], [5.997, 3.125, 10.105], [10.441, 2.784, 5.661], [6.279, 2.517, 5.798], [1.749, 6.162, 6.146], [7.219, 9.412, 6.676], [8.988, 1.961, 7.747], [4.306, 9.71, 9.724], [10.184, 3.5, 11.468], [2.459, 2.173, 5.096], [8.832, 9.543, 6.777], [6.32, 1.075, 18.213], [3.826, 7.678, 11.209], [6.778, 7.831, 17.93], [2.554, 10.082, 11.515], [9.32, 8.074, 6.38], [2.61, 7.685, 8.466], [4.846, 8.746, 6.137], [6.202, 2.205, 7.396], [6.778, 5.261, 6.598], [0.823, 0.782, 14.146], [9.443, 6.507, 6.752], [9.744, 1.27, 10.195], [6.196, 8.266, 10.945], [1.699, 2.822, 7.588], [9.465, 6.393, 8.384], [7.808, 2.2, 5.346], [0.653, 8.408, 13.691], [3.486, 3.818, 11.151], [3.26, 8.761, 5.914], [7.978, 5.871, 10.676], [5.09, 1.649, 5.081], [9.194, 1.832, 6.122], [2.791, 1.452, 9.588], [2.411, 8.478, 11.242], [9.324, 9.931, 8.275], [8.682, 8.234, 10.225], [3.969, 6.852, 8.78], [2.619, 8.9, 7.391], [6.53, 4.688, 8.098], [8.439, 1.946, 12.453], [4.789, 2.955, 11.371], [3.077, 2.262, 8.224], [6.088, 8.315, 7.043], [6.265, 6.781, 6.553], [9.238, 6.674, 9.958], [0.395, 1.063, 12.581], [3.602, 1.123, 5.566], [4.574, 1.331, 11.424], [8.343, 5.433, 6.253], [1.749, 6.509, 7.754], [9.907, 0.664, 14.982], [7.724, 9.805, 11.966], [5.746, 3.326, 8.474], [8.85, 0.807, 8.947], [4.838, 8.097, 9.891], [5.972, 8.356, 8.676], [3.092, 10.142, 5.063], [4.138, 3.494, 8.324], [0.722, 7.28, 14.787], [0.548, 7.814, 21.767], [0.597, 9.565, 23.722], [5.949, 6.004, 15.882], [1.963, 9.563, 22.247], [1.806, 1.899, 14.679], [4.617, 2.688, 20.042], [7.212, 2.556, 22.266], [0.728, 7.647, 19.705], [5.8, 0.811, 21.777], [1.99, 3.837, 15.222], [2.312, 5.564, 16.483], [9.803, 4.307, 23.358], [9.072, 7.317, 16.666], [8.656, 9.561, 23.787], [8.262, 6.31, 18.299], [1.594, 3.081, 17.303], [8.323, 4.306, 21.979], [1.402, 9.76, 14.251], [7.212, 6.057, 22.265], [3.398, 9.561, 23.782], [8.657, 6.06, 23.787], [1.962, 2.562, 22.245], [1.115, 0.219, 17.585], [3.092, 2.939, 18.659], [3.549, 1.067, 18.349], [7.702, 9.8, 15.958], [7.215, 9.558, 22.261], [1.766, 9.478, 20.067], [10.508, 4.404, 15.649], [5.842, 2.556, 23.738], [5.796, 4.306, 21.779], [1.962, 6.063, 22.247], [3.078, 7.813, 21.963], [4.331, 6.769, 18.78], [8.326, 7.808, 21.974], [9.802, 7.809, 23.357], [6.109, 4.087, 19.55], [7.576, 4.312, 18.058], [5.797, 7.802, 21.779], [8.656, 2.556, 23.791], [9.804, 0.81, 23.356], [5.842, 6.055, 23.738], [0.402, 6.354, 16.484], [0.546, 4.312, 21.766], [5.1, 0.731, 19.78], [6.884, 9.801, 20.107], [9.308, 7.228, 19.586], [0.599, 2.562, 23.723], [8.169, 0.847, 19.358], [7.183, 2.469, 20.176], [4.545, 4.31, 23.36], [5.841, 9.559, 23.728], [0.84, 0.704, 19.528], [4.164, 7.929, 16.334], [3.08, 0.811, 21.961], [5.412, 10.176, 16.413], [4.545, 7.809, 23.36], [7.525, 5.266, 13.378], [1.105, 7.981, 17.643], [4.171, 5.963, 16.985], [3.076, 4.315, 21.963], [0.598, 6.06, 23.724], [5.674, 7.876, 19.654], [0.551, 0.816, 21.765], [4.546, 0.809, 23.358], [-0.002, 6.282, 10.834], [1.807, 6.173, 20.138], [8.329, 0.809, 21.971], [6.122, 8.288, 16.04], [3.399, 2.562, 23.774], [3.399, 6.064, 23.779], [7.738, 3.95, 11.636], [9.799, 2.112, 19.311], [5.751, 3.391, 12.622], [1.865, 2.406, 20.094], [1.467, 7.885, 12.392], [1.515, 4.822, 11.514], [9.654, 9.974, 19.22], [4.137, 4.027, 15.34], [3.054, 9.505, 17.603], [4.38, 9.391, 19.386], [8.069, 0.149, 13.864], [8.461, 1.058, 17.337], [6.728, 8.294, 14.066], [9.844, 3.243, 17.454], [9.834, 9.583, 17.005], [6.088, 4.049, 14.867], [10.084, 5.265, 18.06], [4.653, 4.239, 18.069], [6.806, 1.779, 15.406], [7.827, 7.308, 12.667], [9.559, 8.711, 13.426], [6.812, 6.024, 19.996]]}, "notes_on_the_results": {"known_limit": "Where our DFT code holds a lanthanide's 4f shell in the core, it uses pslibrary's PAW files with an added f projector. That projector was set by agreement with VASP, so a repeat in VASP isn't wholly independent. "}, "run_times": ["melt and quench of 2 cells with the learned potential PET-MAD, 64 runs (166 atoms): 2,069 to 6,482 s each on 4 vCPUs (AMD EPYC, Intel Xeon).", "r²SCAN relaxation in our DFT code, 128 runs (166 atoms): 449 to 12,205 s each on 16 vCPUs (AMD EPYC, Intel Xeon).", "HSE06 single point in our DFT code, 3 runs (166 atoms): 586 to 864 s each on 16 vCPUs (AMD EPYC, Intel Xeon)."]}